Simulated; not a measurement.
{"series": "On β-ZrF₄(-111), a reagent hands one Cl to one Zr atom, and leaves with one of the surface's halogen atoms", "what_changes": "the reagent", "about": "These values are gathered from the members' own records, and the series may have further members that aren't given here. A pair of members is compared in the methods that have both. The methods disagree on it if two put it in opposite orders, each by more than any stated margin, and it's otherwise too close to tell if one is within that margin. Signs are counted likewise. A percentage is null where the mean size is within the margin. Agreement between methods doesn't show that they're right.", "quantities": [{"quantity": "the barrier from the lowest earlier minimum on the surface to the saddle, in eV", "methods_and_checks": ["A model of a step in thermal atomic layer etching. Materials and reagents are varied systematically, so this pair needn't be a known or workable etch. A star marks what is bound to the surface. Each gas is the one written molecule, though some would condense or form dimers, as those of Al and Ga do strongly. Plane-wave PAW DFT on slabs in the DFT code, with no zero-point terms. A learned potential proposed the structures, r²SCAN+rVV10 converged them, and any other method is a single point on those. This sort missed our check against the temperatures at which chlorosilanes begin to exchange Cl for F on fluoride powders, which tests only an order. Over 14 cases, the path's highest point over the free reagent in r²SCAN+rVV10 put 16 of 22 like pairs (73%) in the measured order, where the mark was 75% and chance gives 50%. No other reagent or sort of surface was tested. Si(CH₃)₄, which doesn't react, lay above SiCl₄ on 5 of the 5 fluorides that have both values, where the mark was 5 of 6. No single step's measured barrier was found. RPBE has no dispersion term, so can put a state that dispersion binds, as it does a large adsorbed molecule, far too high. The methods' agreement is therefore also counted without it. A search with twice the effort and another seed led DFT to a highest saddle or a product over 0.1 eV lower in 8 of 28 repeated cases (by up to 1.19 eV), and to another sort of outcome in 3. On bare oxides alone, it found a lower one in 4 of 7. "], "members": [{"member": "AlCl(CH₃)₂", "note": "No reliable value was found."}, {"member": "AlCl₂(CH₃)", "note": "F* + AlCl₂(CH₃) → Cl* + AlFCl(CH₃). Al goes to a terminal F of the same Zr atom. The Al–F bond is already made at the path's start, and its forming may have a barrier. In r²SCAN+rVV10 this path's own products lie 1.1 eV above the saddle. No path was converged up to one of its minima, so a higher saddle may lie there. Its own record lists a doubt.", "r²SCAN+rVV10": 0.64, "HSE06-D3(BJ)": 0.62, "rev-vdW-DF2": 0.58, "RPBE": 0.29, "ωB97M-V": 0.64}, {"member": "BCl₃", "note": "F* + BCl₃ → Cl* + BFCl₂. B goes to a terminal F of the same Zr atom.", "HSE06-D3(BJ)": 0.52, "rev-vdW-DF2": 0.47, "RPBE": 0.36, "ωB97M-V": 0.46}, {"member": "CCl₄", "note": "F* + CCl₄ → Cl* + CFCl₃. C goes to a terminal F of the same Zr atom. On its way CCl₃ is held as a cation, with a Bader charge of +0.8. Its path's highest saddle is another motion's."}, {"member": "GaCl₃", "note": "F* + GaCl₃ → Cl* + GaFCl₂. Ga goes to a terminal F of the same Zr atom. The Ga–F bond is already made at the path's start, and its forming may have a barrier. In r²SCAN+rVV10 this path's own products lie 1.2 eV above the saddle. Its own record lists a doubt. It counts from the gas bound at another site.", "r²SCAN+rVV10": 0.62, "HSE06-D3(BJ)": 0.72, "rev-vdW-DF2": 0.65, "RPBE": 0.46, "ωB97M-V": 0.66}, {"member": "HCl", "note": "F* + HCl → Cl* + HF. H goes to a terminal F of the same Zr atom. In r²SCAN+rVV10 this path's own products lie 0.2 eV above the saddle.", "r²SCAN+rVV10": 0.53, "HSE06-D3(BJ)": 0.6, "rev-vdW-DF2": 0.55, "RPBE": 0.52, "ωB97M-V": 0.7}, {"member": "SOCl₂", "note": "F* + SOCl₂ → Cl* + SOFCl. S goes to a terminal F that isn't bonded to that Zr atom. Its own record lists a doubt. It counts from the gas bound at another site.", "r²SCAN+rVV10": 1.42, "HSE06-D3(BJ)": 1.59, "rev-vdW-DF2": 1.31, "RPBE": 1.06, "ωB97M-V": 1.55}, {"member": "SiCl₂(CH₃)₂", "note": "F* + SiCl₂(CH₃)₂ → Cl* + SiFCl(CH₃)₂. Si goes to a terminal F of the same Zr atom. Its own record lists a doubt. It counts from the gas bound at another site.", "r²SCAN+rVV10": 1.01, "HSE06-D3(BJ)": 1.06, "rev-vdW-DF2": 0.96, "RPBE": 0.71, "ωB97M-V": 1.06}, {"member": "SiCl₃(CH₃)", "note": "F* + SiCl₃(CH₃) → Cl* + SiFCl₂(CH₃). Si goes to a terminal F of the same Zr atom.", "r²SCAN+rVV10": 0.97, "HSE06-D3(BJ)": 0.98, "rev-vdW-DF2": 0.94, "RPBE": 0.81, "ωB97M-V": 1.03}, {"member": "SiCl₄", "note": "F* + SiCl₄ → Cl* + SiFCl₃. Si goes to a terminal F of the same Zr atom.", "r²SCAN+rVV10": 0.97, "HSE06-D3(BJ)": 1.03, "rev-vdW-DF2": 0.98, "RPBE": 0.93, "ωB97M-V": 1.03}, {"member": "SiHCl(CH₃)₂", "note": "F* + SiHCl(CH₃)₂ → Cl* + SiHF(CH₃)₂. Si goes to a terminal F of the same Zr atom. Its own record lists a doubt. It counts from the gas bound at another site.", "r²SCAN+rVV10": 0.95, "HSE06-D3(BJ)": 1.02, "rev-vdW-DF2": 0.94, "RPBE": 0.81, "ωB97M-V": 1.0}, {"member": "SnCl₄", "note": "F* + SnCl₄ → Cl* + SnFCl₃. Sn goes to a terminal F of the same Zr atom. In r²SCAN+rVV10 this path's own products lie 0.6 eV above the saddle. DFT also followed a path whose top lies 0.11 eV lower. In r²SCAN+rVV10 another proposed path, which the kept run didn't follow, has a saddle 0.2 eV lower. Its own record lists a doubt. Its saddle is very loose, or another motion's.", "r²SCAN+rVV10": 0.59, "HSE06-D3(BJ)": 0.75, "rev-vdW-DF2": 0.73, "RPBE": 0.82, "ωB97M-V": 0.65}, {"member": "TiCl₄", "note": "No reliable value was found."}]}, {"quantity": "the largest rise on the whole way from the reactants to the products, any desorption included, in eV", "methods_and_checks": ["A model of a step in thermal atomic layer etching. Materials and reagents are varied systematically, so this pair needn't be a known or workable etch. A star marks what is bound to the surface. Each gas is the one written molecule, though some would condense or form dimers, as those of Al and Ga do strongly. Plane-wave PAW DFT on slabs in the DFT code, with no zero-point terms. A learned potential proposed the structures, r²SCAN+rVV10 converged them, and any other method is a single point on those. This sort missed our check against the temperatures at which chlorosilanes begin to exchange Cl for F on fluoride powders, which tests only an order. Over 14 cases, the path's highest point over the free reagent in r²SCAN+rVV10 put 16 of 22 like pairs (73%) in the measured order, where the mark was 75% and chance gives 50%. No other reagent or sort of surface was tested. Si(CH₃)₄, which doesn't react, lay above SiCl₄ on 5 of the 5 fluorides that have both values, where the mark was 5 of 6. No single step's measured barrier was found. RPBE has no dispersion term, so can put a state that dispersion binds, as it does a large adsorbed molecule, far too high. The methods' agreement is therefore also counted without it. A search with twice the effort and another seed led DFT to a highest saddle or a product over 0.1 eV lower in 8 of 28 repeated cases (by up to 1.19 eV), and to another sort of outcome in 3. On bare oxides alone, it found a lower one in 4 of 7. "], "members": [{"member": "AlCl(CH₃)₂", "note": "No reliable value was found."}, {"member": "AlCl₂(CH₃)", "note": "F* + AlCl₂(CH₃) → Cl* + AlFCl(CH₃). Al goes to a terminal F of the same Zr atom. The Al–F bond is already made at the path's start, and its forming may have a barrier. In r²SCAN+rVV10 this path's own products lie 1.1 eV above the saddle. No path was converged up to one of its minima, so a higher saddle may lie there. In r²SCAN+rVV10 it is the leaving molecule's desorption (with any later settling of the surface), after the exchange, from the most strongly bound state that was found, into which no path was calculated. Along the path alone it's 1.73 eV. Its own record lists a doubt.", "r²SCAN+rVV10": 2.0, "HSE06-D3(BJ)": 1.85, "rev-vdW-DF2": 1.56, "RPBE": 0.4, "ωB97M-V": 1.95}, {"member": "BCl₃", "note": "F* + BCl₃ → Cl* + BFCl₂. B goes to a terminal F of the same Zr atom. ", "HSE06-D3(BJ)": 0.52, "rev-vdW-DF2": 0.47, "RPBE": 0.75, "ωB97M-V": 0.46}, {"member": "CCl₄", "note": "F* + CCl₄ → Cl* + CFCl₃. C goes to a terminal F of the same Zr atom. On its way CCl₃ is held as a cation, with a Bader charge of +0.8. Its path's highest saddle is another motion's."}, {"member": "GaCl₃", "note": "F* + GaCl₃ → Cl* + GaFCl₂. Ga goes to a terminal F of the same Zr atom. The Ga–F bond is already made at the path's start, and its forming may have a barrier. In r²SCAN+rVV10 this path's own products lie 1.2 eV above the saddle. Its own record lists a doubt. It counts from the gas bound at another site.", "r²SCAN+rVV10": 1.8, "HSE06-D3(BJ)": 1.75, "rev-vdW-DF2": 1.42, "RPBE": 0.87, "ωB97M-V": 1.82}, {"member": "HCl", "note": "F* + HCl → Cl* + HF. H goes to a terminal F of the same Zr atom. In r²SCAN+rVV10 this path's own products lie 0.2 eV above the saddle.", "r²SCAN+rVV10": 0.68, "HSE06-D3(BJ)": 0.6, "rev-vdW-DF2": 0.62, "RPBE": 0.63, "ωB97M-V": 0.7}, {"member": "SOCl₂", "note": "F* + SOCl₂ → Cl* + SOFCl. S goes to a terminal F that isn't bonded to that Zr atom. A rearrangement probably hides the desorption's cost, so it may be far too low. Its own record lists a doubt. It counts from the gas bound at another site.", "r²SCAN+rVV10": 1.42, "HSE06-D3(BJ)": 1.59, "rev-vdW-DF2": 1.34, "RPBE": 1.57, "ωB97M-V": 1.55}, {"member": "SiCl₂(CH₃)₂", "note": "F* + SiCl₂(CH₃)₂ → Cl* + SiFCl(CH₃)₂. Si goes to a terminal F of the same Zr atom. Its own record lists a doubt. It counts from the gas bound at another site.", "r²SCAN+rVV10": 1.01, "HSE06-D3(BJ)": 1.06, "rev-vdW-DF2": 0.96, "RPBE": 1.2, "ωB97M-V": 1.06}, {"member": "SiCl₃(CH₃)", "note": "F* + SiCl₃(CH₃) → Cl* + SiFCl₂(CH₃). Si goes to a terminal F of the same Zr atom.", "r²SCAN+rVV10": 0.97, "HSE06-D3(BJ)": 0.98, "rev-vdW-DF2": 0.94, "RPBE": 1.31, "ωB97M-V": 1.03}, {"member": "SiCl₄", "note": "F* + SiCl₄ → Cl* + SiFCl₃. Si goes to a terminal F of the same Zr atom.", "r²SCAN+rVV10": 0.97, "HSE06-D3(BJ)": 1.03, "rev-vdW-DF2": 0.98, "RPBE": 1.38, "ωB97M-V": 1.03}, {"member": "SiHCl(CH₃)₂", "note": "F* + SiHCl(CH₃)₂ → Cl* + SiHF(CH₃)₂. Si goes to a terminal F of the same Zr atom. Its own record lists a doubt. It counts from the gas bound at another site.", "r²SCAN+rVV10": 0.95, "HSE06-D3(BJ)": 1.02, "rev-vdW-DF2": 0.94, "RPBE": 1.13, "ωB97M-V": 1.0}, {"member": "SnCl₄", "note": "F* + SnCl₄ → Cl* + SnFCl₃. Sn goes to a terminal F of the same Zr atom. In r²SCAN+rVV10 this path's own products lie 0.6 eV above the saddle. DFT also followed a path whose top lies 0.11 eV lower. In r²SCAN+rVV10 another proposed path, which the kept run didn't follow, has a saddle 0.2 eV lower. Its own record lists a doubt.", "r²SCAN+rVV10": 1.15, "HSE06-D3(BJ)": 1.27, "rev-vdW-DF2": 1.04, "RPBE": 1.47, "ωB97M-V": 1.23}, {"member": "TiCl₄", "note": "F* + TiCl₄ → Cl* + TiFCl₃. Ti goes to a terminal F of the same Zr atom. The Ti–F bond is already made at the path's start, and its forming may have a barrier. In r²SCAN+rVV10 this path's own products lie 0.3 eV above the saddle.", "r²SCAN+rVV10": 0.74, "HSE06-D3(BJ)": 0.7, "rev-vdW-DF2": 0.42, "RPBE": 1.06, "ωB97M-V": 0.73}]}, {"quantity": "the saddle's energy from the gas, in eV", "methods_and_checks": ["A model of a step in thermal atomic layer etching. Materials and reagents are varied systematically, so this pair needn't be a known or workable etch. A star marks what is bound to the surface. Each gas is the one written molecule, though some would condense or form dimers, as those of Al and Ga do strongly. Plane-wave PAW DFT on slabs in the DFT code, with no zero-point terms. A learned potential proposed the structures, r²SCAN+rVV10 converged them, and any other method is a single point on those. This sort missed our check against the temperatures at which chlorosilanes begin to exchange Cl for F on fluoride powders, which tests only an order. Over 14 cases, the path's highest point over the free reagent in r²SCAN+rVV10 put 16 of 22 like pairs (73%) in the measured order, where the mark was 75% and chance gives 50%. No other reagent or sort of surface was tested. Si(CH₃)₄, which doesn't react, lay above SiCl₄ on 5 of the 5 fluorides that have both values, where the mark was 5 of 6. No single step's measured barrier was found. RPBE has no dispersion term, so can put a state that dispersion binds, as it does a large adsorbed molecule, far too high. The methods' agreement is therefore also counted without it. A search with twice the effort and another seed led DFT to a highest saddle or a product over 0.1 eV lower in 8 of 28 repeated cases (by up to 1.19 eV), and to another sort of outcome in 3. On bare oxides alone, it found a lower one in 4 of 7. "], "members": [{"member": "AlCl(CH₃)₂", "note": "No reliable value was found."}, {"member": "AlCl₂(CH₃)", "note": "F* + AlCl₂(CH₃) → Cl* + AlFCl(CH₃). Al goes to a terminal F of the same Zr atom. The Al–F bond is already made at the path's start, and its forming may have a barrier. In r²SCAN+rVV10 this path's own products lie 1.1 eV above the saddle. No path was converged up to one of its minima, so a higher saddle may lie there. Its own record lists a doubt.", "r²SCAN+rVV10": -1.06, "HSE06-D3(BJ)": -1.0, "rev-vdW-DF2": -0.74, "RPBE": 0.2, "ωB97M-V": -1.0}, {"member": "BCl₃", "note": "F* + BCl₃ → Cl* + BFCl₂. B goes to a terminal F of the same Zr atom.", "r²SCAN+rVV10": -0.09, "HSE06-D3(BJ)": -0.02, "rev-vdW-DF2": 0.08, "RPBE": 0.75, "ωB97M-V": -0.08}, {"member": "CCl₄", "note": "F* + CCl₄ → Cl* + CFCl₃. C goes to a terminal F of the same Zr atom. On its way CCl₃ is held as a cation, with a Bader charge of +0.8. Its path's highest saddle is another motion's."}, {"member": "GaCl₃", "note": "F* + GaCl₃ → Cl* + GaFCl₂. Ga goes to a terminal F of the same Zr atom. The Ga–F bond is already made at the path's start, and its forming may have a barrier. In r²SCAN+rVV10 this path's own products lie 1.2 eV above the saddle. Its own record lists a doubt.", "r²SCAN+rVV10": -0.56, "HSE06-D3(BJ)": -0.41, "rev-vdW-DF2": -0.14, "RPBE": 0.87, "ωB97M-V": -0.49}, {"member": "HCl", "note": "F* + HCl → Cl* + HF. H goes to a terminal F of the same Zr atom. In r²SCAN+rVV10 this path's own products lie 0.2 eV above the saddle.", "r²SCAN+rVV10": 0.12, "HSE06-D3(BJ)": 0.21, "rev-vdW-DF2": 0.23, "RPBE": 0.63, "ωB97M-V": 0.31}, {"member": "SOCl₂", "note": "F* + SOCl₂ → Cl* + SOFCl. S goes to a terminal F that isn't bonded to that Zr atom. Its own record lists a doubt.", "r²SCAN+rVV10": 0.7, "HSE06-D3(BJ)": 0.82, "rev-vdW-DF2": 0.81, "RPBE": 1.54, "ωB97M-V": 0.73}, {"member": "SiCl₂(CH₃)₂", "note": "F* + SiCl₂(CH₃)₂ → Cl* + SiFCl(CH₃)₂. Si goes to a terminal F of the same Zr atom. Its own record lists a doubt.", "r²SCAN+rVV10": 0.31, "HSE06-D3(BJ)": 0.36, "RPBE": 1.2, "ωB97M-V": 0.34}, {"member": "SiCl₃(CH₃)", "note": "F* + SiCl₃(CH₃) → Cl* + SiFCl₂(CH₃). Si goes to a terminal F of the same Zr atom.", "r²SCAN+rVV10": 0.35, "HSE06-D3(BJ)": 0.34, "rev-vdW-DF2": 0.49, "RPBE": 1.31, "ωB97M-V": 0.39}, {"member": "SiCl₄", "note": "F* + SiCl₄ → Cl* + SiFCl₃. Si goes to a terminal F of the same Zr atom.", "r²SCAN+rVV10": 0.42, "HSE06-D3(BJ)": 0.45, "rev-vdW-DF2": 0.58, "RPBE": 1.38, "ωB97M-V": 0.47}, {"member": "SiHCl(CH₃)₂", "note": "F* + SiHCl(CH₃)₂ → Cl* + SiHF(CH₃)₂. Si goes to a terminal F of the same Zr atom. Its own record lists a doubt.", "r²SCAN+rVV10": 0.3, "HSE06-D3(BJ)": 0.35, "rev-vdW-DF2": 0.42, "RPBE": 1.13, "ωB97M-V": 0.32}, {"member": "SnCl₄", "note": "F* + SnCl₄ → Cl* + SnFCl₃. Sn goes to a terminal F of the same Zr atom. In r²SCAN+rVV10 this path's own products lie 0.6 eV above the saddle. DFT also followed a path whose top lies 0.11 eV lower. In r²SCAN+rVV10 another proposed path, which the kept run didn't follow, has a saddle 0.2 eV lower. Its own record lists a doubt. Its saddle is very loose, or another motion's.", "r²SCAN+rVV10": 0.04, "HSE06-D3(BJ)": 0.11, "rev-vdW-DF2": 0.31, "RPBE": 1.15, "ωB97M-V": 0.07}, {"member": "TiCl₄", "note": "No reliable value was found."}]}, {"quantity": "the adsorption energy, in eV", "methods_and_checks": ["A model of a step in thermal atomic layer etching. Materials and reagents are varied systematically, so this pair needn't be a known or workable etch. A star marks what is bound to the surface. Each gas is the one written molecule, though some would condense or form dimers, as those of Al and Ga do strongly. Plane-wave PAW DFT on slabs in the DFT code, with no zero-point terms. A learned potential proposed the structures, r²SCAN+rVV10 converged them, and any other method is a single point on those. This sort missed our check against the temperatures at which chlorosilanes begin to exchange Cl for F on fluoride powders, which tests only an order. Over 14 cases, the path's highest point over the free reagent in r²SCAN+rVV10 put 16 of 22 like pairs (73%) in the measured order, where the mark was 75% and chance gives 50%. No other reagent or sort of surface was tested. Si(CH₃)₄, which doesn't react, lay above SiCl₄ on 5 of the 5 fluorides that have both values, where the mark was 5 of 6. No single step's measured barrier was found. RPBE has no dispersion term, so can put a state that dispersion binds, as it does a large adsorbed molecule, far too high. The methods' agreement is therefore also counted without it. A search with twice the effort and another seed led DFT to a highest saddle or a product over 0.1 eV lower in 8 of 28 repeated cases (by up to 1.19 eV), and to another sort of outcome in 3. On bare oxides alone, it found a lower one in 4 of 7. "], "members": [{"member": "AlCl(CH₃)₂", "note": "F* + AlCl(CH₃)₂ → Cl* + AlF(CH₃)₂. The gas is bound as an adduct, by its Al to the surface's F. Its own record lists a doubt.", "r²SCAN+rVV10": -1.33, "HSE06-D3(BJ)": -1.33, "rev-vdW-DF2": -1.05, "RPBE": -0.06, "ωB97M-V": -1.34}, {"member": "AlCl₂(CH₃)", "note": "F* + AlCl₂(CH₃) → Cl* + AlFCl(CH₃). The gas is bound as an adduct, by its Al to the surface's F. Its own record lists a doubt.", "r²SCAN+rVV10": -1.7, "HSE06-D3(BJ)": -1.62, "rev-vdW-DF2": -1.31, "RPBE": -0.09, "ωB97M-V": -1.64}, {"member": "BCl₃", "note": "F* + BCl₃ → Cl* + BFCl₂.", "r²SCAN+rVV10": -0.53, "HSE06-D3(BJ)": -0.53, "rev-vdW-DF2": -0.39, "RPBE": 0.39, "ωB97M-V": -0.54}, {"member": "CCl₄", "note": "F* + CCl₄ → Cl* + CFCl₃. Its own record lists a doubt.", "r²SCAN+rVV10": -0.59, "HSE06-D3(BJ)": -0.54, "rev-vdW-DF2": -0.42, "RPBE": 0.46}, {"member": "GaCl₃", "note": "F* + GaCl₃ → Cl* + GaFCl₂. The gas is bound as an adduct, by its Ga to the surface's F. Its own record lists a doubt.", "r²SCAN+rVV10": -1.18, "HSE06-D3(BJ)": -1.13, "rev-vdW-DF2": -0.79, "RPBE": 0.41, "ωB97M-V": -1.16}, {"member": "HCl", "note": "F* + HCl → Cl* + HF.", "r²SCAN+rVV10": -0.41, "HSE06-D3(BJ)": -0.39, "rev-vdW-DF2": -0.33, "RPBE": 0.11, "ωB97M-V": -0.39}, {"member": "SOCl₂", "note": "F* + SOCl₂ → Cl* + SOFCl. Its own record lists a doubt.", "r²SCAN+rVV10": -0.72, "HSE06-D3(BJ)": -0.77, "rev-vdW-DF2": -0.5, "RPBE": 0.48, "ωB97M-V": -0.83}, {"member": "SiCl₂(CH₃)₂", "note": "F* + SiCl₂(CH₃)₂ → Cl* + SiFCl(CH₃)₂. Its own record lists a doubt.", "r²SCAN+rVV10": -0.7, "HSE06-D3(BJ)": -0.7, "rev-vdW-DF2": -0.51, "RPBE": 0.49, "ωB97M-V": -0.72}, {"member": "SiCl₃(CH₃)", "note": "F* + SiCl₃(CH₃) → Cl* + SiFCl₂(CH₃).", "r²SCAN+rVV10": -0.62, "HSE06-D3(BJ)": -0.64, "rev-vdW-DF2": -0.45, "RPBE": 0.49, "ωB97M-V": -0.64}, {"member": "SiCl₄", "note": "F* + SiCl₄ → Cl* + SiFCl₃.", "r²SCAN+rVV10": -0.55, "HSE06-D3(BJ)": -0.59, "rev-vdW-DF2": -0.39, "RPBE": 0.45, "ωB97M-V": -0.56}, {"member": "SiHCl(CH₃)₂", "note": "F* + SiHCl(CH₃)₂ → Cl* + SiHF(CH₃)₂. Its own record lists a doubt.", "r²SCAN+rVV10": -0.65, "HSE06-D3(BJ)": -0.67, "rev-vdW-DF2": -0.51, "RPBE": 0.32, "ωB97M-V": -0.68}, {"member": "SnCl₄", "note": "F* + SnCl₄ → Cl* + SnFCl₃. Its own record lists a doubt.", "r²SCAN+rVV10": -0.56, "HSE06-D3(BJ)": -0.65, "rev-vdW-DF2": -0.42, "RPBE": 0.33, "ωB97M-V": -0.58}, {"member": "TiCl₄", "note": "F* + TiCl₄ → Cl* + TiFCl₃. The gas is bound as an adduct, by its Ti to the surface's F.", "r²SCAN+rVV10": -0.52, "HSE06-D3(BJ)": -0.61, "rev-vdW-DF2": -0.33, "RPBE": 0.51, "ωB97M-V": -0.54}], "agreement": {"margin": 0.03, "all methods but RPBE": {"on_each_member's_sign": {"agree": 13, "disagree": 0}, "on_each_pair's_order": {"agree": 60, "disagree": 3, "too_close_to_tell": 15}}, "all methods": {"on_each_member's_sign": {"agree": 2, "disagree": 11}, "on_each_pair's_order": {"agree": 33, "disagree": 27, "too_close_to_tell": 18}}, "HSE06-D3(BJ) against r²SCAN+rVV10": {"on_each_member's_sign": {"agree": 13, "disagree": 0}, "on_each_pair's_order": {"agree": 62, "disagree": 2, "too_close_to_tell": 14}, "mean_difference": -0.00846, "mean_absolute_difference_as_percent_of_the_mean_size": 5.1, "mean_absolute_difference_in_changes_between_members_as_percent_of_their_mean_size": 15.5}, "rev-vdW-DF2 against r²SCAN+rVV10": {"on_each_member's_sign": {"agree": 13, "disagree": 0}, "on_each_pair's_order": {"agree": 63, "disagree": 0, "too_close_to_tell": 15}, "mean_difference": 0.205, "mean_absolute_difference_as_percent_of_the_mean_size": 26.4, "mean_absolute_difference_in_changes_between_members_as_percent_of_their_mean_size": 26.2}, "ωB97M-V against r²SCAN+rVV10": {"on_each_member's_sign": {"agree": 12, "disagree": 0}, "on_each_pair's_order": {"agree": 59, "disagree": 0, "too_close_to_tell": 7}, "mean_difference": -0.0125, "mean_absolute_difference_as_percent_of_the_mean_size": 3.7, "mean_absolute_difference_in_changes_between_members_as_percent_of_their_mean_size": 9.8}, "RPBE against r²SCAN+rVV10": {"on_each_member's_sign": {"agree": 2, "disagree": 11}, "on_each_pair's_order": {"agree": 34, "disagree": 23, "too_close_to_tell": 21}, "mean_difference": 1.1, "mean_absolute_difference_as_percent_of_the_mean_size": 142.6, "mean_absolute_difference_in_changes_between_members_as_percent_of_their_mean_size": 82.6}}}, {"quantity": "the reaction energy, in eV", "methods_and_checks": ["A model of a step in thermal atomic layer etching. Materials and reagents are varied systematically, so this pair needn't be a known or workable etch. A star marks what is bound to the surface. Each gas is the one written molecule, though some would condense or form dimers, as those of Al and Ga do strongly. Plane-wave PAW DFT on slabs in the DFT code, with no zero-point terms. A learned potential proposed the structures, r²SCAN+rVV10 converged them, and any other method is a single point on those. This sort missed our check against the temperatures at which chlorosilanes begin to exchange Cl for F on fluoride powders, which tests only an order. Over 14 cases, the path's highest point over the free reagent in r²SCAN+rVV10 put 16 of 22 like pairs (73%) in the measured order, where the mark was 75% and chance gives 50%. No other reagent or sort of surface was tested. Si(CH₃)₄, which doesn't react, lay above SiCl₄ on 5 of the 5 fluorides that have both values, where the mark was 5 of 6. No single step's measured barrier was found. RPBE has no dispersion term, so can put a state that dispersion binds, as it does a large adsorbed molecule, far too high. The methods' agreement is therefore also counted without it. A search with twice the effort and another seed led DFT to a highest saddle or a product over 0.1 eV lower in 8 of 28 repeated cases (by up to 1.19 eV), and to another sort of outcome in 3. On bare oxides alone, it found a lower one in 4 of 7. "], "members": [{"member": "AlCl(CH₃)₂", "note": "F* + AlCl(CH₃)₂ → Cl* + AlF(CH₃)₂. Its own record lists a doubt.", "r²SCAN+rVV10": 0.05, "HSE06-D3(BJ)": 0.05, "rev-vdW-DF2": 0.05, "RPBE": 0.14, "ωB97M-V": 0.08}, {"member": "AlCl₂(CH₃)", "note": "F* + AlCl₂(CH₃) → Cl* + AlFCl(CH₃). Its own record lists a doubt.", "r²SCAN+rVV10": 0.03, "HSE06-D3(BJ)": 0.03, "rev-vdW-DF2": 0.03, "RPBE": 0.12, "ωB97M-V": 0.06}, {"member": "BCl₃", "note": "F* + BCl₃ → Cl* + BFCl₂.", "r²SCAN+rVV10": -0.33, "HSE06-D3(BJ)": -0.35, "rev-vdW-DF2": -0.26, "RPBE": -0.19, "ωB97M-V": -0.32}, {"member": "CCl₄", "note": "F* + CCl₄ → Cl* + CFCl₃. Its own record lists a doubt.", "r²SCAN+rVV10": 0.01, "HSE06-D3(BJ)": 0.01, "rev-vdW-DF2": 0.12, "RPBE": 0.13}, {"member": "GaCl₃", "note": "F* + GaCl₃ → Cl* + GaFCl₂. Its own record lists a doubt.", "r²SCAN+rVV10": 0.62, "HSE06-D3(BJ)": 0.62, "rev-vdW-DF2": 0.63, "RPBE": 0.68, "ωB97M-V": 0.66}, {"member": "HCl", "note": "F* + HCl → Cl* + HF.", "r²SCAN+rVV10": 0.27, "HSE06-D3(BJ)": 0.19, "rev-vdW-DF2": 0.29, "RPBE": 0.35, "ωB97M-V": 0.29}, {"member": "SOCl₂", "note": "F* + SOCl₂ → Cl* + SOFCl. The surface after is in the lowest form that was found with the ligand on that atom, and not the path's own. Its own record lists a doubt.", "r²SCAN+rVV10": 0.22, "rev-vdW-DF2": 0.31, "RPBE": 0.37, "HSE06-D3(BJ)": 0.18, "ωB97M-V": 0.14}, {"member": "SiCl₂(CH₃)₂", "note": "F* + SiCl₂(CH₃)₂ → Cl* + SiFCl(CH₃)₂. Its own record lists a doubt.", "r²SCAN+rVV10": -0.2, "HSE06-D3(BJ)": -0.18, "rev-vdW-DF2": -0.14, "RPBE": -0.06, "ωB97M-V": -0.16}, {"member": "SiCl₃(CH₃)", "note": "F* + SiCl₃(CH₃) → Cl* + SiFCl₂(CH₃).", "r²SCAN+rVV10": -0.25, "HSE06-D3(BJ)": -0.22, "rev-vdW-DF2": -0.18, "RPBE": -0.1, "ωB97M-V": -0.21}, {"member": "SiCl₄", "note": "F* + SiCl₄ → Cl* + SiFCl₃.", "r²SCAN+rVV10": -0.27, "HSE06-D3(BJ)": -0.24, "rev-vdW-DF2": -0.19, "RPBE": -0.11, "ωB97M-V": -0.23}, {"member": "SiHCl(CH₃)₂", "note": "F* + SiHCl(CH₃)₂ → Cl* + SiHF(CH₃)₂. Its own record lists a doubt.", "r²SCAN+rVV10": -0.12, "HSE06-D3(BJ)": -0.11, "rev-vdW-DF2": -0.07, "RPBE": 0.02, "ωB97M-V": -0.09}, {"member": "SnCl₄", "note": "F* + SnCl₄ → Cl* + SnFCl₃. Its own record lists a doubt.", "r²SCAN+rVV10": 0.6, "HSE06-D3(BJ)": 0.62, "rev-vdW-DF2": 0.62, "RPBE": 0.64, "ωB97M-V": 0.65}, {"member": "TiCl₄", "note": "F* + TiCl₄ → Cl* + TiFCl₃.", "r²SCAN+rVV10": 0.06, "HSE06-D3(BJ)": 0.05, "rev-vdW-DF2": 0.09, "RPBE": 0.1, "ωB97M-V": 0.06}], "agreement": {"margin": 0.03, "all methods but RPBE": {"on_each_member's_sign": {"agree": 11, "disagree": 0, "too_close_to_tell": 2}, "on_each_pair's_order": {"agree": 69, "disagree": 1, "too_close_to_tell": 8}}, "all methods": {"on_each_member's_sign": {"agree": 10, "disagree": 0, "too_close_to_tell": 3}, "on_each_pair's_order": {"agree": 69, "disagree": 2, "too_close_to_tell": 7}}, "HSE06-D3(BJ) against r²SCAN+rVV10": {"on_each_member's_sign": {"agree": 11, "disagree": 0, "too_close_to_tell": 2}, "on_each_pair's_order": {"agree": 71, "disagree": 0, "too_close_to_tell": 7}, "mean_difference": -0.00308, "mean_absolute_difference_as_percent_of_the_mean_size": 8.6, "mean_absolute_difference_in_changes_between_members_as_percent_of_their_mean_size": 9.3}, "rev-vdW-DF2 against r²SCAN+rVV10": {"on_each_member's_sign": {"agree": 11, "disagree": 0, "too_close_to_tell": 2}, "on_each_pair's_order": {"agree": 69, "disagree": 1, "too_close_to_tell": 8}, "mean_difference": 0.0469, "mean_absolute_difference_as_percent_of_the_mean_size": 20.1, "mean_absolute_difference_in_changes_between_members_as_percent_of_their_mean_size": 12.1}, "ωB97M-V against r²SCAN+rVV10": {"on_each_member's_sign": {"agree": 11, "disagree": 0, "too_close_to_tell": 1}, "on_each_pair's_order": {"agree": 61, "disagree": 0, "too_close_to_tell": 5}, "mean_difference": 0.0208, "mean_absolute_difference_as_percent_of_the_mean_size": 13.6, "mean_absolute_difference_in_changes_between_members_as_percent_of_their_mean_size": 8.7}, "RPBE against r²SCAN+rVV10": {"on_each_member's_sign": {"agree": 10, "disagree": 0, "too_close_to_tell": 3}, "on_each_pair's_order": {"agree": 69, "disagree": 0, "too_close_to_tell": 9}, "mean_difference": 0.108, "mean_absolute_difference_as_percent_of_the_mean_size": 46.2, "mean_absolute_difference_in_changes_between_members_as_percent_of_their_mean_size": 14.2}}}]}